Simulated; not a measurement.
{"formula": "CuZn3O(PO4)2", "space_group": "C2/m", "property": "surface energy and band edges", "of": {"face": "(2 0 -1)", "termination": "half a plane of Cu2O4, with O at 0.37 Å beneath it as cut"}, "method": {"name": "r²SCAN on a slab", "program": "dft"}, "notes": ["The cut leaves half of one plane on each side, and a face that ends in a whole plane can have very different values.", "The cut breaks 8.9 Cu–O (1.99 to 2.46 Å) and 8.9 Zn–O (1.96 Å) bonds per nm², for the two new faces together.", "The slab is bare and stoichiometric. A learned potential (PET-OMat) chose its cut and starting positions, from which r²SCAN relaxed it, with its middle held.", "The remaining notes are on the crystal's structure and ground state.", "r²SCAN can choose the wrong magnetic order, or give one to a crystal that really has none."], "caution": "Some of these results are doubtful; see the notes after them.", "structure": {"cell": {"a": 9.785, "b": 7.999, "c": 9.714, "beta": 119.28}, "sites": [["Cu", "4g", 0, 0.1893, 0], ["Zn", "4i", 0.1529, 0, 0.6111], ["Zn", "8j", 0.0115, 0.3044, 0.3317], ["P", "4i", 0.2415, 0, 0.3576], ["P", "4i", 0.2981, 0, 0.9989], ["O", "4h", 0, 0.179, 0.5], ["O", "4i", 0.1416, 0, 0.0055], ["O", "4i", 0.2666, 0, 0.8307], ["O", "4i", 0.3118, 0, 0.5431], ["O", "4i", 0.3821, 0, 0.3289], ["O", "8j", 0.1022, 0.3426, 0.9159], ["O", "8j", 0.1477, 0.1594, 0.2891]], "relaxed_in": "r²SCAN", "starting_structure": "a calculated one from the Materials Project", "slab": {"atoms": 300, "thickness_A": 24.5, "surface_cell": {"a": 8.0, "b": 16.95, "gamma": 90.0}}}, "values": {"surface_energy_J_per_m2": null, "ionisation_energy_eV": null, "electron_affinity_eV": null}, "ground_state": {"method": "r²SCAN", "program": "dft", "energy_above_hull_meV_per_atom": 36, "magnetic_order": "antiferromagnetic"}, "notes_on_the_results": {"notes": ["More than 3.5 Å below the face, neighbouring atoms move 0.6 Å against each other as the slab relaxes, so it may no longer be a piece of this crystal. So its figures are unreliable, and none is given as a value.", "The remaining notes are on the crystal's structure and ground state.", "Without a U, the gap in r²SCAN of a compound with moments on an open d shell can be several times too narrow."], "on_the_method": {"known_error": "None applies, since it gives no value."}}, "run_times": {"this_property": ["The learned potential PET-OMat, first guess at the structure, which DFT may not use (60 atoms): 13 s on 4 vCPUs (AMD EPYC).", "The learned potential PET-OMat, screening and relaxations of candidate slabs, 6 runs: from 12 s (at most 96 atoms) to 29 min (at most 200 atoms, 10 faces) on 16 vCPUs (AMD EPYC), summing to 48 min.", "r²SCAN relaxation in a fixed cell, 6 runs (spin-polarised, cell with vacuum): from 2.4 min (120 atoms, 4 k-points, 8 steps) to 11 min (300 atoms, 3 k-points, 9 steps) on 16 vCPUs (AMD EPYC), summing to 31 min.", "r²SCAN single point, 11 runs (spin-polarised): from 23 s (60 atoms, 30 k-points) to 8.6 min (300 atoms, 6 k-points, cell with vacuum) on 16 vCPUs, summing to 29 min.", "r²SCAN single point with band energies, 4 runs (spin-polarised): from 20 s (60 atoms, 20 k-points, bands at 1 k-point) to 17 min (300 atoms, 6 k-points, bands at 17 k-points, cell with vacuum) on 16 vCPUs, summing to 31 min.", "HSE06 single point with band energies (60 atoms, 12 k-points, bands at 4 k-points, spin-polarised): 90 s on 32 vCPUs (AMD EPYC).", "HSE06 single point, 2 runs (120 atoms, spin-polarised, cell with vacuum): 5.0 min (2 k-points) and 14 min (4 k-points) on 16 vCPUs (AMD EPYC).", "Together these used 43 vCPU-hours.", "These runs were for 3 cuts of its faces together."]}}